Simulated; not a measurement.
{"formula": "Li8HfO6", "space_group": "R-3", "property": "spin–orbit splittings at the band edges", "method": {"name": "r²SCAN with spin–orbit coupling", "program": "dft", "known_error": "In our tests on 11 semiconductors with no atom heavier than tellurium, r²SCAN's split-off energies were typically 5% under the measured ones (in Carrier and Wei, arXiv:cond-mat/0403409), while its gaps are usually too narrow, and its spin splittings have had only one test against measurement (Sakano et al., arXiv:1205.3005)."}, "notes": ["The bands, and so the gap, were made self-consistent with spin–orbit coupling, with no atom moved.", "The crystal has an inversion, which with time reversal keeps every level twofold, so no band's spins are split.", "Coordinates of k are in the reciprocal axes of the conventional cell.", "The remaining notes are on the crystal's structure and ground state.", "The gap in r²SCAN is typically 20 to 30% too narrow, by our tests."], "structure": {"cell": {"a": 5.443, "c": 15.354}, "sites": [["Li", "6c", 0, 0, 0.3445], ["Li", "18f", 0.0183, 0.3744, 0.8783], ["Hf", "3a", 0, 0, 0], ["O", "18f", 0.011, 0.3163, 0.0813]], "relaxed_in": "r²SCAN", "starting_structure": "a calculated one from the Materials Project"}, "values": {"r²SCAN_gap_without_the_coupling_eV": 6.04, "r²SCAN_gap_with_the_coupling_eV": 6.01, "valence_top_at": "Γ", "conduction_bottom_at": "zone-boundary point k = (0, 0.5, 1)", "valence_split_off_energy_eV": 0.066, "valence_spin_splitting_meV": 0, "valence_spin_splitting_coefficient_α_eV_Å": 0, "conduction_spin_splitting_meV": 0, "conduction_spin_splitting_coefficient_α_eV_Å": 0}, "ground_state": {"method": "r²SCAN", "program": "dft", "energy_above_hull_meV_per_atom": 0, "magnetic_order": "none"}, "notes_on_the_results": {"notes": ["Without the coupling, the valence edge at Γ has three levels within 50 meV. With it, the second pair of levels there lies 41 meV lower than the first, and the third 97 meV lower. That fits one threefold level which the crystal field has split, with a split-off energy of 66 meV, though the levels' orbitals weren't examined.", "Without the coupling, the conduction edge isn't a threefold level that lies clear of the other bands, so it gets no split-off energy."]}, "run_times": {"this_property": ["r²SCAN+SOC single point with band energies (15 atoms, 81 k-points, with a search for the band edges over many further k-points): 11 s on 16 vCPUs (Intel Xeon)."]}}